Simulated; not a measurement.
{"formula": "Ca2SiO4", "space_group": "Pnma", "property": "point defect", "of": {"defect": "interstitial O"}, "method": {"name": "DD-RSH-CAM supercell at one k-point, with the atoms relaxed from where r²SCAN left them after a search in PBEsol, and corrected for its size, with r²SCAN's changes of energy in a larger supercell of 280 atoms", "program": "VASP 6.6.1, with our DFT code for the band gap and the permittivities, and pydefect 0.10.1 for the correction", "known_error": "This sort of defect wasn't checked systematically, but donors' levels deeper than 0.1 eV were 0.4 eV from measured ones on average, and anion vacancies' 0.2 eV; those tests had no larger supercell and no relaxation in the hybrid."}, "notes": ["Charges from +2 to −2 were calculated, in a supercell of 112 atoms whose images lie 12.2 Å apart. There, at one mean-value k-point, away from Γ, VASP relaxed 34 defect structures with PBEsol, and then, with r²SCAN, the best at each charge that the defect held. A relaxation stops, often at its first step in the second functional, once it is predicted to gain under 4 meV more in the first or 8 meV in the second, and that gain is counted. One that runs out of steps may have up to 50 meV left. The size correction (after Kumagai and Oba) uses a static permittivity of 7.2 to 8.1 by axis.", "Only its likeliest places were calculated, so a lower one may have been missed.", "The remaining notes are on the crystal's structure and ground state.", "The gap in r²SCAN is typically 20 to 30% too narrow, by our tests."], "caution": "Some of these results are doubtful; see the notes after them.", "values": {"stable_charges": null, "transition_levels": null}, "structure": {"cell": {"a": 11.206, "b": 6.748, "c": 5.075}, "sites": [["Ca", "4a", 0, 0, 0], ["Ca", "4c", 0.2193, 0.25, 0.4903], ["Si", "4c", 0.4036, 0.25, 0.9272], ["O", "4c", 0.0391, 0.25, 0.7028], ["O", "4c", 0.4073, 0.25, 0.2475], ["O", "8d", 0.1623, 0.5555, 0.297]], "relaxed_in": "r²SCAN", "starting_structure": "a measured one from the Crystallography Open Database"}, "ground_state": {"method": "r²SCAN", "program": "our DFT code", "energy_above_hull_meV_per_atom": 0, "magnetic_order": "none"}, "notes_on_the_results": {"notes": ["VASP then relaxed the perfect cell and five of the defect's structures in DD-RSH-CAM, on the same lattice. The perfect cell's atoms moved by up to 0.02 Å, which gained 0.44 eV, and the defect's structures were given the same moves beforehand. The valence-band top is the perfect cell's highest level, moved by r²SCAN's step from its k-point to the true top, and the gap of 8.2 eV is DD-RSH-CAM's by our DFT code. DD-RSH-CAM's share of exact exchange falls from 100% at short range to 35% at long range, which is the inverse of the crystal's electronic permittivity, and is half way between at 0.3 Å.", "With r²SCAN, VASP also relaxed the states that are stable or nearly so in a larger supercell, of 280 atoms whose images lie 16.6 Å apart, and corrected them likewise. That changed their energies by 0.00 eV at +1, −0.01 eV at 0, 0.00 eV at −1 and 0.00 eV at −2. DD-RSH-CAM wasn't run in that cell, and its energies at those charges are given the same changes.", "Its levels in DD-RSH-CAM aren't settled, since not every run finished soundly.", "Counting from the valence-band top, the study from r²SCAN's energies, in HSE06's gap of 5.9 eV, has (+1/0) at 0.98 eV; (0/−1) at 2.60 eV; (−1/−2) at 3.36 eV. That puts (+1/0) 4.95 eV, (0/−1) 3.33 eV and (−1/−2) 2.57 eV below HSE06's conduction-band bottom.", "These further numbers aren't settled. By DD-RSH-CAM's own states, at +1, 0, −1 and −2, (+1/0) lies 2.48 eV above the valence-band top, (0/−1) lies 3.97 eV below the conduction-band bottom and (−1/−2) lies 2.93 eV below the conduction-band bottom."]}, "run_times": {"this_property": ["Our DFT code, r²SCAN DFPT permittivity and Born charges with their ground state (28 atoms, 24 k-points, further k-points of its own for the field's response): 17 s on 16 vCPUs (AMD EPYC).", "Our DFT code, RPA@r²SCAN dielectric matrix at one q-point with its ground state (28 atoms, 2 k-points, 1,601 empty bands, 150 eV screening cutoff): 43 s on 16 vCPUs (AMD EPYC).", "Our DFT code, DD-RSH-CAM single point (28 atoms, 18 k-points): 89 s on 16 vCPUs (AMD EPYC).", "Our DFT code, DD-RSH-CAM's screened stand-in single point with band energies (28 atoms, 18 k-points, bands at 8 k-points): 3.7 min on 16 vCPUs (AMD EPYC).", "Our DFT code, r²SCAN single point (28 atoms, 24 k-points): 14 s on 4 vCPUs (AMD EPYC).", "Our DFT code, HSE06 single point with band energies (28 atoms, 18 k-points, bands at 8 k-points): 2.5 min on 16 vCPUs (AMD EPYC).", "Our DFT code, r²SCAN single point with band energies (28 atoms, 64 k-points, bands at 4 k-points): 24 s on 4 vCPUs (AMD EPYC).", "Our DFT code, r²SCAN DFPT Γ-point phonons, permittivity and Born charges with their ground state (28 atoms, 24 k-points, further k-points of its own for the field's response): 63 s on 16 vCPUs (AMD EPYC).", "pydefect, finite-size charge corrections, 34 runs: 2 to 4 s each on 4 vCPUs, summing to 77 s.", "Its runs, timed or not, include those on the perfect crystal, and the semilocal search for the defect's structures."]}}